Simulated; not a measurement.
{"formula": "GaAlO3", "space_group": "Pna2_1", "property": "effective masses", "method": {"name": "r²SCAN without spin–orbit coupling or phonons, as the bare bands' conductivity masses, averaged over each edge's carriers at 300 K", "program": "The DFT code and BoltzTraP2 26.3.1", "known_error": "We have no test on bands as narrow as its holes', whose masses depend strongly on the functional, and whose real carriers often hop as small polarons, while in our tests the electrons' masses of 12 semiconductors were 8% off HSE06's."}, "notes": ["A carrier's mass is the harmonic mean over directions.", "The distance to the next band is the least at one k-point, among the states within 0.1 eV of the edge.", "The remaining notes are on the crystal's structure and ground state.", "The gap in r²SCAN is typically 20 to 30% too narrow, by our tests."], "values": {"electron_mass_mₑ": 0.34, "electron_masses_by_direction_mₑ": {"along c": 0.34, "along a": 0.34, "along b": 0.34}, "electron_density_of_states_mass_mₑ": 0.34, "effective_density_of_conduction_states_at_300_K_per_cm3": 4.9e+18, "conduction_bottom_at": "Γ", "distance_to_the_next_conduction_band_eV": 2.15, "hole_mass_mₑ": 12, "hole_masses_by_direction_mₑ": {"along a": 7.7, "along c": 13, "along b": 24}, "hole_density_of_states_mass_mₑ": 13, "effective_density_of_valence_states_at_300_K_per_cm3": 1.2e+21, "valence_top_at": "Γ", "distance_to_the_next_valence_band_eV": 0.0}, "structure": {"cell": {"a": 4.931, "b": 8.504, "c": 9.164}, "sites": [["Ga", "4a", 0.1726, 0.032, 0], ["Ga", "4a", 0.19, 0.3516, 0.2147], ["Al", "4a", 0.171, 0.3457, 0.7979], ["Al", "4a", 0.1863, 0.6634, 0.9933], ["O", "4a", 0.0064, 0.173, 0.8577], ["O", "4a", 0.009, 0.4894, 0.3686], ["O", "4a", 0.0236, 0.824, 0.8801], ["O", "4a", 0.1439, 0.3354, 0.604], ["O", "4a", 0.1572, 0.6706, 0.629], ["O", "4a", 0.1568, 0.0072, 0.5977]], "relaxed_in": "r²SCAN", "starting_structure": "a calculated one from the Materials Project"}, "ground_state": {"method": "r²SCAN", "program": "dft", "energy_above_hull_meV_per_atom": 27, "magnetic_order": "none"}, "run_times": {"this_property": ["r²SCAN single point with band energies, 6 runs (40 atoms, 24 k-points): from 17 s (bands at 36 k-points) to 92 s (bands at 320 k-points) on 16 vCPUs (AMD EPYC), summing to 5.2 min.", "r²SCAN single point with band energies (40 atoms, 24 k-points, bands at 1 k-point): 25 s on 4 vCPUs (AMD EPYC).", "BoltzTraP2, band interpolation and Boltzmann transport (40 atoms, 9 bands, 405 irreducible k-points): 11 s on 4 vCPUs (AMD EPYC).", "Together these used 85 vCPU-minutes."]}}